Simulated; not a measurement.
{"formula": "Cs2In6Ge3Te14", "space_group": "P-3m1", "property": "effective masses", "method": {"name": "r²SCAN+rVV10 without spin–orbit coupling or phonons, as the bare bands' conductivity masses, averaged over each edge's carriers at 300 K", "program": "The DFT code and BoltzTraP2 26.3.1", "known_error": "In our tests against HSE06 with spin–orbit coupling, r²SCAN's mean masses were 8% off for the electrons of 12 semiconductors and 13% off for the holes of nine, which were mostly too light."}, "notes": ["A carrier's mass is the harmonic mean over directions.", "The distance to the next band is the least at one k-point, among the states within 0.1 eV of the edge.", "Coordinates of k are in the reciprocal axes of the conventional cell.", "The remaining notes are on the crystal's structure and ground state.", "Without spin–orbit coupling, a narrow gap in r²SCAN+rVV10 of a compound of Sb, Te, Hg or Tl can be too wide as well as too narrow."], "values": {"electron_mass_mₑ": 0.31, "electron_masses_by_direction_mₑ": {"in the ab plane": 0.21, "along c": 4.3}, "electron_density_of_states_mass_mₑ": 0.54, "effective_density_of_conduction_states_at_300_K_per_cm3": 1e+19, "conduction_bottom_at": "near k = (0, 0, 0.17)", "distance_to_the_next_conduction_band_eV": 0.11, "hole_mass_mₑ": 1.0, "hole_masses_by_direction_mₑ": {"in the ab plane": 0.8, "along c": 2.5}, "hole_density_of_states_mass_mₑ": 1.5, "effective_density_of_valence_states_at_300_K_per_cm3": 4.6e+19, "valence_top_at": "K", "distance_to_the_next_valence_band_eV": 0.46}, "structure": {"cell": {"a": 8.583, "c": 14.754}, "sites": [["Cs", "2d", "1/3", "2/3", 0.3569], ["In", "6i", 0.1615, 0.8385, 0.806], ["Ge", "1a", 0, 0, 0], ["Ge", "2c", 0, 0, 0.4174], ["Te", "2d", "1/3", "2/3", 0.8854], ["Te", "6i", 0.1709, 0.8291, 0.6179], ["Te", "6i", 0.1747, 0.8253, 0.1123]], "relaxed_in": "r²SCAN+rVV10", "starting_structure": "a measured one from the Crystallography Open Database"}, "ground_state": {"method": "r²SCAN+rVV10", "program": "dft", "energy_above_hull_meV_per_atom": 0, "magnetic_order": "none"}, "run_times": {"this_property": ["r²SCAN+rVV10 single point with band energies, 6 runs (25 atoms, 36 k-points): from 15 s (bands at 12 k-points) to 3.0 min (bands at 320 k-points) on 16 vCPUs (AMD EPYC), summing to 10 min.", "BoltzTraP2, band interpolation and Boltzmann transport (25 atoms, 7 bands, 355 irreducible k-points): 11 s on 4 vCPUs (AMD EPYC).", "Together these used 2.8 vCPU-hours."]}}